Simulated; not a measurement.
{"property": "formation energy and charge levels of a defect in a 2D semiconductor or insulator", "host": "monolayer WSe₂ (2H)", "formula": "WSe2", "defect": "C on a site of Se beside C on a site of Se across the layer", "symbol": "C_Se–C_Se(across)", "series": ["Atoms on a site of Se, beside another of the same across the layer, in monolayer WSe₂, with what is put in changing", "Monolayers with C on the site of an anion beside C on the site of an anion across the layer, with the host changing"], "method": "Plane-wave PAW DFT in our DFT code, on a free-standing monolayer that repeats only in its plane, with no symmetry and no vibrations. r²SCAN+rVV10 made 73 rough relaxations in a cell of 48 sites at one k-point, from different sites, remade bonds, random moves and net spins, and from the lowest neutral shapes among 120 relaxations in the learned potential PET-MAD and in another. r²SCAN+rVV10 relaxed the lowest few at each charge in the main cell of 108 sites at Γ, and HSE06, which has no dispersion here, relaxed the lowest few of those, and each charge's shape at the next. r²SCAN+rVV10 also tried HSE06's lowest. rev-vdW-DF2 relaxed only r²SCAN+rVV10's lowest, or failing that HSE06's. Each of these three functionals has its own lattice, which is held. Forces were brought under 0.025 eV/Å. The charges from −2 to +2 were tried. The screened hybrid is a single point on HSE06's structure. It is r²SCAN with a share of exact exchange that follows the sheet's calculated screening, from 6% at short range to 100% at long range. Spin–orbit coupling is only in the values that name it, which are single points with any moment along the normal. Each listed charge's lowest state in the main cell was tested by our DFT code's search for lower electronic states. A charged cell is corrected to a lone defect by our own form of the dielectric-slab correction (after Komsa and others, Phys. Rev. X 4, 031044), with r²SCAN+rVV10's static polarisabilities and the far atoms' potentials. The large cell has 243 sites.", "lab_check_and_known_error": "This kind missed its lab check for levels, sites and ionisation energies, and passed it for the type of doping. The levels were measured by tunnelling in Mo and W dichalcogenides on substrates, while these sheets are free, and are themselves uncertain by 0.1 to 0.35 eV. With spin–orbit shifts added, HSE06's one-electron levels missed 21 measured depths by 0.30 eV on average (14% of the gap, against a mark of 10%), mostly by being shallower, and ordered 87% of clearly different pairs rightly. Its charge transition levels missed 12 by 0.29 eV (15%), the screened hybrid's by 0.27 (14%), and both ordered only 55% rightly. HSE06 had the measured type of doping in 24 of 26 cases, and the site, shape or spin in 10 of 14, some of them measured on thicker crystals, and two hosts' ionisation energies missed by 3% on average. Before doubtful measurements were set aside those were 25 of 29, 10 of 15 and, for three hosts, 6%. No formation energy was checked against a measurement. In r²SCAN+rVV10, and mostly in Mo and W dichalcogenides, a cell about twice as large moved formation energies and levels by 0.02 eV on average (under 1% of the mean energy or gap), though a shallow carrier's can move by 0.2. In that functional VASP repeated 49 formation energies to 0.02 eV on average (0.7% of their mean size), and 99 levels to under 0.01 eV (0.3% of the gap). In 59 cases from across this kind, a search with three times the starts found an HSE06 state that was over 0.1 eV lower (4% of a typical gap) at 10 of 195 charges, by up to 0.85 eV, though at none in a Mo or W dichalcogenide.", "definitions": "A defect counts as named while its guests stay near their sites and no other atom leaves its own by most of a bond. Other defects of the same atoms, such as swaps, weren't searched in full. Charge transition levels are thermodynamic, between the lowest shapes and spins found at each charge, and include the weakly screened energy of charging a sheet in vacuum. Of the band gaps, only the screened hybrid's and G₀W₀'s have that energy too, so a level just beyond another method's edge (a negative depth) can be inside a free sheet's gap. The screened hybrid's depths can be a few tenths of an eV too large, as its gap is mostly wider than G₀W₀'s and lacks spin–orbit coupling. A substrate or a dielectric would narrow the gap, and make donors and acceptors shallower. A carrier spreads over the cell if its mean weight on the outer half of the atoms is over 60% of that on all. A charge that is only such a carrier isn't counted, and a method that doesn't hold a charge has no value for its levels. A defect that is positive at mid-gap acts as a donor, and one that is negative as an acceptor, while a neutral one may still be a deep trap. There two charges are given where a level lies within 0.1 eV, and a neutral defect's spread carrier counts as given up. The screening length is 2π times the in-plane polarisability. One-electron levels are Kohn–Sham eigenvalues above that method's valence band, aligned by the far atoms with no charge correction. They're among the ten bands on either side of the last filled one, less those that spread over the cell. Without spin or spin–orbit coupling each holds two electrons. HSE06's solid reservoirs have r²SCAN+rVV10's cells, which are scaled to its own minimum unless they hold layers, chains or molecules. In a limit that is rich in one of the host's elements, the monolayer sets the other's, and no further compound is considered. A method in which the monolayer is unstable against its elements has no such limits. Heights count from the bent sheet, and nearest atoms are in Å from the defect's middle, with z along the normal. Moments are Hirshfeld's. A small v is a vacancy.", "notes": ["In HSE06 the level to the charge +2 lies well inside the valence band, and isn't listed.", "In the screened hybrid the charge +1 is stable over less than 0.15 eV, which is within the method's error."], "host_values": {"lattice_constants_Å": {"HSE06": [3.287], "r²SCAN+rVV10": [3.299], "rev-vdW-DF2": [3.304]}, "bonds_in_HSE06_Å": {"W–Se": [2.52]}, "band_gap_eV": {"HSE06": 2.08, "screened hybrid": 2.58, "r²SCAN+rVV10": 1.7, "rev-vdW-DF2": 1.6, "r²SCAN+rVV10 with spin–orbit coupling": 1.41, "G₀W₀ from r²SCAN, on HSE06's structure": 2.35}, "valence_band_from_the_vacuum_eV": {"HSE06": -5.47, "screened hybrid": -5.77, "r²SCAN+rVV10": -5.34, "rev-vdW-DF2": -5.31, "r²SCAN+rVV10 with spin–orbit coupling": -5.09}, "static_screening_length_in_r²SCAN+rVV10_Å": 44.1, "formation_energy_eV_per_formula_unit": {"HSE06": -1.94, "r²SCAN+rVV10": -1.62, "rev-vdW-DF2": -1.48}}, "formation_energy_when_neutral_eV": {"from graphite and solid Se (P3_121)": {"HSE06": 6.38, "r²SCAN+rVV10": 6.0, "rev-vdW-DF2": 5.72, "r²SCAN+rVV10 in the large cell": 5.99}, "on the two limits": "They are lower bounds, since a guest's own compounds with the host's elements may form first, which can raise them by several eV.", "W-rich, with C from graphite": {"HSE06": 4.44, "r²SCAN+rVV10": 4.37, "rev-vdW-DF2": 4.24}, "Se-rich, with C from graphite": {"HSE06": 6.38, "r²SCAN+rVV10": 6.0, "rev-vdW-DF2": 5.72}}, "energy_to_part_it_into_its_two_neutral_defects_eV": {"HSE06": 0.25, "r²SCAN+rVV10": 0.21, "rev-vdW-DF2": 0.09}, "charge_with_the_Fermi_level_at_mid_gap": {"HSE06": "-1", "screened hybrid": "-1", "r²SCAN+rVV10": "-1", "rev-vdW-DF2": "-1"}, "charges_stable_within_the_gap": {"HSE06": [0, -1, -2], "screened hybrid": [1, 0, -1, -2]}, "charge_transition_levels": [{"transition": "(+1/0)", "from_the_vacuum_eV": {"HSE06": -5.67, "screened hybrid": -5.67, "r²SCAN+rVV10": -5.61}, "above_the_valence_band_eV": {"HSE06": -0.19, "screened hybrid": 0.1, "r²SCAN+rVV10": -0.27}, "below_the_conduction_band_eV": {"HSE06": 2.27, "screened hybrid": 2.48, "r²SCAN+rVV10": 1.97}}, {"transition": "(0/-1)", "from_the_vacuum_eV": {"HSE06": -4.67, "screened hybrid": -4.69, "r²SCAN+rVV10": -4.63, "rev-vdW-DF2": -4.62, "r²SCAN+rVV10 with spin–orbit coupling": -4.6, "r²SCAN+rVV10 in the large cell": -4.63}, "above_the_valence_band_eV": {"HSE06": 0.8, "screened hybrid": 1.08, "r²SCAN+rVV10": 0.71, "rev-vdW-DF2": 0.69, "r²SCAN+rVV10 with spin–orbit coupling": 0.49, "r²SCAN+rVV10 in the large cell": 0.72}, "below_the_conduction_band_eV": {"HSE06": 1.27, "screened hybrid": 1.5, "r²SCAN+rVV10": 0.99, "rev-vdW-DF2": 0.91, "r²SCAN+rVV10 with spin–orbit coupling": 0.92, "r²SCAN+rVV10 in the large cell": 0.98}}, {"transition": "(-1/-2)", "from_the_vacuum_eV": {"HSE06": -3.67, "screened hybrid": -3.67, "r²SCAN+rVV10": -3.65, "rev-vdW-DF2": -3.67, "r²SCAN+rVV10 with spin–orbit coupling": -3.63, "r²SCAN+rVV10 in the large cell": -3.66}, "above_the_valence_band_eV": {"HSE06": 1.81, "screened hybrid": 2.09, "r²SCAN+rVV10": 1.7, "rev-vdW-DF2": 1.64, "r²SCAN+rVV10 with spin–orbit coupling": 1.46, "r²SCAN+rVV10 in the large cell": 1.68}, "below_the_conduction_band_eV": {"HSE06": 0.27, "screened hybrid": 0.48, "r²SCAN+rVV10": 0.0, "rev-vdW-DF2": -0.04, "r²SCAN+rVV10 with spin–orbit coupling": -0.05, "r²SCAN+rVV10 in the large cell": 0.02}}], "agreement_of_the_methods": "HSE06, r²SCAN+rVV10 and rev-vdW-DF2 agree on the sign of the formation energy from the elements, and span 0.66 eV, or 10% of the largest. HSE06, screened hybrid, r²SCAN+rVV10 and rev-vdW-DF2 agree on its charge at mid-gap. From the vacuum, the 3 functionals' (+1/0) levels span 0.06 eV, or 3% of HSE06's gap. From the vacuum, the 4 functionals' (0/-1) levels span 0.07 eV, or 3% of HSE06's gap. From the vacuum, the 4 functionals' (-1/-2) levels span 0.02 eV, or 1% of HSE06's gap.", "states": [{"charge": 1, "method": "HSE06", "net_spin_μB": 1, "structure": "One C lies 0.80 Å inwards from a site of Se, with 1 C at 1.72 Å and 3 W at 2.04 (×2) and 2.05 Å. One C lies 0.80 Å inwards from a site of Se, with 1 C at 1.72 Å and 3 W at 2.04 (×2) and 2.05 Å. The two sites are 3.32 Å apart, one above the other. The C and the other C are 1.72 Å apart.", "largest_moments_μB": ["W 0.22", "W 0.20", "W 0.10", "W 0.09", "W 0.09"], "Bader_charges_e": ["C -0.95", "C -0.95"], "one_electron_levels_in_the_gap_eV": {"HSE06": ["0.44: up, empty, 48% on W, 32% on Se, 20% on C", "0.33: down, empty, 67% on W, 26% on Se, 6% on C", "0.51: down, empty, 50% on W, 33% on Se, 17% on C"]}, "charge_correction_eV": 0.72, "nearest_atoms": ["C 0.00 0.00 0.86", "C 0.00 0.00 -0.86", "W 1.58 0.92 0.00", "W -0.07 -1.85 0.00", "W -1.64 0.87 0.00", "Se 1.62 -2.81 1.64", "Se -1.63 2.82 1.65", "Se 1.62 -2.81 -1.65", "Se -1.63 2.82 -1.65", "Se 3.26 -0.02 1.66", "Se 3.26 -0.02 -1.66", "Se 1.61 2.84 1.66", "Se 1.61 2.84 -1.66", "Se -3.29 -0.03 1.67", "Se -3.29 -0.02 -1.68", "Se -1.67 -2.84 1.68", "Se -1.67 -2.84 -1.68", "W -3.30 -1.90 0.00"], "next_states_found": [{"higher_by_eV": {"HSE06": 0.19}, "net_spin_μB": 3, "structure": "One C lies 0.83 Å inwards from a site of Se, with 1 C at 1.66 Å and 3 W at 2.05 Å. One C lies 0.83 Å inwards from a site of Se, with 1 C at 1.66 Å and 3 W at 2.05 Å. The two sites are 3.32 Å apart, one above the other. The C and the other C are 1.66 Å apart."}]}, {"charge": 0, "method": "HSE06", "net_spin_μB": 0, "structure": "One C lies 0.79 Å inwards from a site of Se, with 1 C at 1.74 Å and 3 W at 2.03 Å. One C lies 0.79 Å inwards from a site of Se, with 1 C at 1.74 Å and 3 W at 2.03 Å. The two sites are 3.32 Å apart, one above the other. The C and the other C are 1.73 Å apart.", "Bader_charges_e": ["C -0.95", "C -0.95"], "one_electron_levels_in_the_gap_eV": {"HSE06": ["0.60: empty, 48% on W, 33% on Se, 19% on C"], "r²SCAN+rVV10 with spin–orbit coupling": ["0.15 (×2): empty"]}, "nearest_atoms": ["C 0.00 0.00 0.86", "C 0.00 0.00 -0.87", "W 0.00 -1.84 -0.01", "W 1.59 0.92 -0.01", "W -1.59 0.92 0.00", "Se -1.62 2.84 1.66", "Se -3.27 -0.01 1.66", "Se 3.26 -0.01 1.66", "Se -3.27 -0.01 -1.66", "Se -1.62 2.84 -1.66", "Se 1.64 -2.82 1.65", "Se 1.62 2.84 1.66", "Se -1.65 -2.82 1.65", "Se 1.65 -2.82 -1.67", "Se 3.27 -0.01 -1.66", "Se 1.62 2.84 -1.66", "Se -1.65 -2.82 -1.66", "W 3.30 -1.90 0.00", "W 0.00 3.81 0.00", "W -3.30 -1.90 0.00"], "next_states_found": [{"higher_by_eV": {"HSE06": 0.14}, "net_spin_μB": 2, "structure": "One C lies 0.82 Å inwards from a site of Se, with 1 C at 1.68 Å and 3 W at 2.03 and 2.05 (×2) Å. One C lies 0.82 Å inwards from a site of Se, with 1 C at 1.68 Å and 3 W at 2.03 and 2.05 (×2) Å. The two sites are 3.32 Å apart, one above the other. The C and the other C are 1.69 Å apart."}]}, {"charge": -1, "method": "HSE06", "net_spin_μB": 1, "structure": "One C lies 0.81 Å inwards from a site of Se, with 1 C at 1.70 Å and 3 W at 2.04 Å. One C lies 0.81 Å inwards from a site of Se, with 1 C at 1.70 Å and 3 W at 2.04 Å. The two sites are 3.32 Å apart, one above the other. The C and the other C are 1.70 Å apart.", "largest_moments_μB": ["C 0.14", "C 0.14", "W 0.05", "W 0.05", "W 0.05", "W 0.05", "W 0.05"], "Bader_charges_e": ["C -0.97", "C -0.96"], "one_electron_levels_in_the_gap_eV": {"HSE06": ["0.32: up, filled, 49% on W, 33% on Se, 17% on C", "0.14 (×2): down, filled, 69% on W, 26% on Se, 5% on C", "0.90: down, empty, 43% on W, 33% on Se, 24% on C"], "r²SCAN+rVV10 with spin–orbit coupling": ["0.16: filled", "0.42: empty"]}, "charge_correction_eV": 0.75, "nearest_atoms": ["C 0.00 0.00 0.85", "C 0.00 0.00 -0.85", "W -1.60 0.93 0.00", "W 1.60 0.93 0.00", "W 0.00 -1.85 0.00", "Se -1.63 2.82 1.67", "Se 3.26 0.00 1.67", "Se -3.26 0.00 1.67", "Se -1.63 2.82 -1.67", "Se 1.63 -2.82 1.67", "Se 1.63 -2.82 -1.67", "Se 3.26 0.00 -1.67", "Se 1.63 2.82 1.67", "Se 1.63 2.82 -1.67", "Se -3.26 0.00 -1.67", "Se -1.63 -2.82 1.67", "Se -1.63 -2.82 -1.67", "W 3.28 -1.89 0.00", "W -3.28 -1.89 0.00", "W 0.00 3.79 0.00"]}, {"charge": -2, "method": "HSE06", "net_spin_μB": 0, "structure": "One C lies 0.83 Å inwards from a site of Se, with 1 C at 1.66 Å and 3 W at 2.03 Å. One C lies 0.83 Å inwards from a site of Se, with 1 C at 1.66 Å and 3 W at 2.03 Å. The two sites are 3.32 Å apart, one above the other. The C and the other C are 1.66 Å apart.", "Bader_charges_e": ["C -1.00", "C -1.00"], "one_electron_levels_in_the_gap_eV": {"HSE06": ["0.25 (×2): filled, 68% on W, 27% on Se, 5% on C", "0.64: filled, 44% on W, 33% on Se, 23% on C"], "r²SCAN+rVV10 with spin–orbit coupling": ["0.21 (×2): filled", "0.45 (×2): filled"]}, "charge_correction_eV": 3.02, "nearest_atoms": ["C 0.00 0.00 0.83", "C 0.00 0.00 -0.83", "W 0.00 -1.86 0.00", "W -1.61 0.93 0.00", "W 1.61 0.93 0.00", "Se -1.63 2.81 1.68", "Se -1.63 2.81 -1.68", "Se 1.62 -2.82 1.68", "Se 1.62 -2.82 -1.68", "Se 3.25 0.01 1.68", "Se 3.25 0.01 -1.68", "Se 1.63 2.81 1.68", "Se 1.63 2.81 -1.68", "Se -3.25 0.01 1.68", "Se -3.25 0.01 -1.68", "Se -1.62 -2.82 1.68", "Se -1.62 -2.82 -1.68", "W 3.26 -1.88 0.00", "W 0.00 3.77 0.00", "W -3.26 -1.88 0.00"]}], "lowest_neutral_shapes_of_the_search": [{"method": "r²SCAN+rVV10, roughly, in the small cell", "above_the_lowest_eV": 0.0, "net_spin_μB": 0, "structure": "One C lies 0.79 Å inwards from a site of Se, with 1 C at 1.73 Å and 3 W at 2.04 Å. One C lies 0.79 Å inwards from a site of Se, with 1 C at 1.73 Å and 3 W at 2.04 Å. The two sites are 3.32 Å apart, one above the other. The C and the other C are 1.74 Å apart."}, {"method": "r²SCAN+rVV10, roughly, in the small cell", "above_the_lowest_eV": 1.67, "net_spin_μB": 0, "structure": "One C lies 1.39 Å inwards and 1.29 Å sideways from a site of Se, with 1 C at 1.46 Å and 3 W at 1.89, 1.99 and 2.47 Å. From it, that site's other neighbours are 1 W at 3.24 Å. One C lies 1.26 Å inwards and 0.05 Å sideways from a site of Se, with 1 C at 1.46 Å and 3 W at 1.94, 2.07 and 2.27 Å. The two sites are 3.32 Å apart, one above the other. The C and the other C are 1.46 Å apart."}], "run_times": ["r²SCAN+rVV10 single point in our DFT code (48 atoms): 18 s on 4 vCPUs (AMD EPYC).", "r²SCAN+rVV10 rough relaxations of the search, up to eight in turn, in our DFT code, 16 runs (48 atoms): 59 to 1,168 s each on 4 vCPUs (AMD EPYC 9755).", "relaxations with a learned potential, and not DFT (48 atoms): 6 s on one shared H100.", "relaxations with the learned potential PET-MAD, and not DFT (48 atoms): 66 s on 16 vCPUs (Intel Xeon).", "r²SCAN+rVV10 single point in our DFT code, 6 runs (108 atoms): 36 to 150 s each on 16 vCPUs (AMD EPYC, AMD EPYC 9755, Intel Xeon 6975P-C).", "r²SCAN+rVV10 relaxation in our DFT code, 8 runs (108 atoms): 118 to 386 s each on 16 vCPUs (AMD EPYC 9755, Intel Xeon 6975P-C, Intel Xeon Platinum 8124M, Intel Xeon Platinum 8488C).", "HSE06 single point in our DFT code (108 atoms): 14 s on one H200.", "HSE06 relaxation in our DFT code, 7 runs (108 atoms): 12 to 27 s each on one H100.", "HSE06 search for a lower electronic state in our DFT code, 5 runs (108 atoms): 38 to 100 s each on one H100.", "screened hybrid single point in our DFT code (108 atoms): 24 s on one H100.", "screened hybrid single point with a search for a lower electronic state in our DFT code, 5 runs (108 atoms): 48 to 121 s each on one H100.", "rev-vdW-DF2 single point in our DFT code (108 atoms): 27 s on 16 vCPUs (AMD EPYC).", "rev-vdW-DF2 relaxation with a search for a lower electronic state in our DFT code, 5 runs (108 atoms): 97 to 308 s each on 16 vCPUs (AMD EPYC 9755, Intel Xeon 6975P-C).", "r²SCAN+rVV10 search for a lower electronic state in our DFT code, 4 runs (108 atoms): 374 to 907 s each on 16 vCPUs (AMD EPYC 9755, Intel Xeon 6975P-C, Intel Xeon Platinum 8375C).", "r²SCAN+rVV10 spin–orbit single point in our DFT code (108 atoms): 14 s on one H100.", "r²SCAN+rVV10 spin–orbit single point with a search for a lower electronic state in our DFT code, 4 runs (108 atoms): 20 to 49 s each on one H100.", "r²SCAN+rVV10 single point in our DFT code (243 atoms): 13 s on one H200.", "r²SCAN+rVV10 relaxation in our DFT code, 4 runs (243 atoms): 18 to 30 s each on one H100."]}